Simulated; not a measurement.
{"formula": "NaMnFe2(PO4)3", "space_group": "C2/c", "property": "Bader charges", "method": {"name": "r²SCAN+U (U = 1.7 eV on Mn and 2.5 eV on Fe), with Bader's analysis of the density", "program": "our DFT code", "known_error": "In our tests on over 100 crystals, our DFT code's and VASP's mean charges of an element differed by 0.01 e in the median, and by about 0.3 e at most, in perchlorates, where our DFT code's match a calculation with all the electrons."}, "notes": ["Sites are numbered by element in the order of the structure's list, and are given only where an element's atoms differ by 0.05 e or more.", "A Bader charge is not an oxidation state: in a salt it's usually smaller, and in an alloy it also counts how the atoms share the space.", "Our own script averages the atoms' charges, and gives any maximum of the density on a bond between two like atoms of a non-metal or metalloid to those atoms.", "The remaining notes are on the crystal's structure and ground state.", "In our tests on oxides, the gap in r²SCAN with a U missed measured ones by 0.5 eV on average, and was about as often too wide as too narrow.", "r²SCAN+U can choose the wrong magnetic order, or give one to a crystal that really has none."], "structure": {"cell": {"a": 12.009, "b": 12.541, "c": 6.404, "beta": 114.04}, "sites": [["Na", "4a", 0, 0, 0], ["Mn", "4e", 0, 0.2402, 0.25], ["Fe", "8f", 0.2186, 0.3484, 0.1262], ["P", "4e", 0, 0.7848, 0.25], ["P", "8f", 0.2442, 0.391, 0.6305], ["O", "8f", 0.0469, 0.2852, 0.9674], ["O", "8f", 0.1004, 0.1403, 0.7442], ["O", "8f", 0.1203, 0.1035, 0.3151], ["O", "8f", 0.1732, 0.3356, 0.3965], ["O", "8f", 0.1913, 0.4977, 0.1247], ["O", "8f", 0.2255, 0.322, 0.8168]], "relaxed_in": "r²SCAN+U (U = 1.7 eV on Mn and 2.5 eV on Fe)", "starting_structure": "a calculated one from the Open Quantum Materials Database"}, "values": {"mean_charges_e": {"Na": 0.89, "Mn": 1.62, "Fe": 2.03, "P": 3.88, "O": -1.52}, "charges_of_unlike_sites_e": {"O1": -1.52, "O2": -1.52, "O3": -1.57, "O4": -1.51, "O5": -1.48, "O6": -1.51}, "mean_basin_volumes_Å3": {"Na": 8.2, "Mn": 10.4, "Fe": 7.9, "P": 2.7, "O": 14.3}}, "ground_state": {"method": "r²SCAN+U", "program": "our DFT code", "energy_above_hull_meV_per_atom": 0, "magnetic_order": "antiferromagnetic"}, "notes_on_the_results": {"notes": ["The basins leave out 3% of the cell, where the density is under 0.001 electrons per bohr³."]}, "run_times": {"this_property": ["Our DFT code, r²SCAN+U single point with Bader charges (76 atoms, 48 k-points, spin-polarised): 6.0 min on 16 vCPUs (AMD EPYC)."]}}